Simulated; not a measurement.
{"formula": "ZnGaAlO4", "space_group": "Imma", "property": "band gap under pressure", "method": {"name": "r²SCAN, from cells of slightly less and more volume with the shape and atoms relaxed, at 0 K", "program": "dft", "known_error": "In our tests of r²SCAN on nine mostly stiff crystals without moments, the gap's dE/d ln V was on average 1.0 eV from the measured one and its dE/dP 7 meV per GPa, though a soft crystal's error per GPa can be many times that."}, "notes": ["The remaining notes are on the crystal's structure and ground state.", "The gap in r²SCAN is typically 20 to 30% too narrow, by our tests."], "structure": {"cell": {"a": 5.76, "b": 5.835, "c": 8.22}, "sites": [["Zn", "4e", 0, 0.25, 0.6266], ["Ga", "4a", 0, 0, 0], ["Al", "4c", 0.25, 0.25, 0.25], ["O", "8h", 0, 0.0309, 0.2414], ["O", "8i", 0.2298, 0.25, 0.0176]], "relaxed_in": "r²SCAN", "starting_structure": "a calculated one from the Alexandria database"}, "values": {"gap_slope_with_pressure_meV_per_GPa": 36.6, "gap_slope_with_log_volume_eV": -7.49, "least_direct_gap_slope_with_log_volume_eV": -7.26, "hydrostatic_bulk_modulus_GPa": 205}, "ground_state": {"method": "r²SCAN", "program": "dft", "energy_above_hull_meV_per_atom": 7, "band_gap_eV": 3.93, "magnetic_order": "none"}, "notes_on_the_results": {"notes": ["With 2% less and more volume (steps of 0.02 in ln V), and the shape and atoms relaxed, the pressure changes by +4.27 and −3.92 GPa, which is a bulk modulus of 205 GPa. Each 1% of volume changes a by 0.36%, b by 0.32% and c by 0.32%.", "The r²SCAN gap changes by +150 meV when squeezed and by −149 meV when stretched, so dE/d ln V is −7.49 eV and dE/dP is 36.6 meV per GPa.", "The least direct gap changes by +146 meV when squeezed and by −145 meV when stretched, so its dE/d ln V is −7.26 eV and its dE/dP is 35.5 meV per GPa."]}, "run_times": {"this_property": ["r²SCAN relaxation in a fixed cell, 6 runs (14 atoms, 300 k-points): from 6 s (2 steps) to 63 s (5 steps) on 16 vCPUs, summing to 2.4 min.", "r²SCAN single point with band energies, 3 runs (14 atoms, 4×4×4 k-mesh, bands at 56 k-points): 6 s each on 4 vCPUs (AMD EPYC), summing to 18 s.", "Together these used 40 vCPU-minutes."]}}